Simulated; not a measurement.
{"material": "perovskite BaTiO₃ with 1 Bi for Ba and 1 Li for Ba in 8 formula units, in the lowest arrangement found, stress-free", "wanted": "its permittivity, soft modes and gap, as a capacitor's dielectric", "series": ["perovskite ATiO₃ with 1 Bi for A and 1 Li for A in 8 formula units, in the lowest arrangement found, stress-free: A changes", "perovskite BaTiO₃ with 1 M for Ba and 1 Li for Ba in 8 formula units, in the lowest arrangement found, stress-free: M changes", "perovskite BaTiO₃ with 1 Bi for Ba and 1 M for Ba in 8 formula units, in the lowest arrangement found, stress-free: M changes", "perovskite BaTiO₃ with 1 Bi for Ba in 8 formula units, made neutral, in the lowest arrangement found, stress-free: what makes it neutral changes", "perovskite BaMO₃ with 1 Bi for Ba and 1 Li for Ba in 8 formula units, in the lowest arrangement found, stress-free: M changes"], "method": "Plane-wave PAW DFT in VASP 6.6.1 (a patched build, r10), at 0 K and without spin, in a neutral periodic cell, Ba₆BiLiTi₈O₂₄. It has a cutoff of 600 eV, mostly the GW potentials, a correction for Pulay stress, and 8 k-points, moved a quarter of a step off Γ. The learned potential PET-MAD relaxed all 3 distinct arrangements of the added and missing atoms. It then searched for distortions from 40 shaken starts, and PBEsol relaxed its lowest 3 minima and went on from the lowest. As the cell repeats, its added Li and Bi atoms form endless rows of sites under 4 Å apart. Each functional relaxed the atoms and the lattice itself, and went on downhill wherever a vibration at Γ was unstable, alone or with a strain, whose stiffness was taken from the learned potential. So only distortions with this cell's period were tried. Force constants are by central differences: along all 117 directions in PBEsol, and along the soft and polar ones (17 in r²SCAN+rVV10 and 17 in the LDA) in the others, with PBEsol's between the rest. Optical permittivities and Born charges are by perturbation theory, which VASP doesn't have for meta-GGAs. So each permittivity that is labelled r²SCAN+rVV10 has that functional's structure and forces, but PBEsol's optical part and Born charges on that structure. For fields of 1 MV/cm, the atoms are relaxed at fixed strain under the field's forces on their zero-field Born charges, with the symmetry that the field leaves. Gaps are on a finer mesh through Γ. A hybrid's is for the r²SCAN+rVV10 structure, as PBEsol's gap there plus the hybrid's change from it on a coarse mesh. The dielectric-dependent hybrid is PBE0 with its share of exact exchange set to 1 over PBEsol's mean optical permittivity there.", "definitions": "Permittivities are relative and at fixed strain, for one domain with classical ions at 0 K, and have no part from moving walls, hopping defects or carriers. a, b and c are the conventional axes of the ideal perovskite structure, as this cell deforms them. Where it shears them, values along a, b and c are along the three perpendicular directions that lie nearest to them. A mean is a third of the trace. A numerical range is for every force constant being 0.1 eV/Å² stiffer or softer, and a permittivity is given as over a value where a direction that carries a dipole is too flat to resolve. The permittivity between two fields is the change in electric displacement over the change in field, each applied to the relaxed cell. An axis's soft mode is the lowest transverse vibration that gives at least a tenth of the ions' permittivity along it, or else the one that gives most. Where several give about a tenth, a slight change in the forces can change which that is. A negative frequency is an imaginary one. A polar distortion is one that allows a polarisation which the ions on their ideal sites wouldn't, and may be only a dopant's off-centring. Shifts are from the nearest ideal sites, less the anions' mean shift. Their polarisation has no part from the electrons, and includes that of the atoms that move around a dopant or vacancy, which isn't ferroelectricity. Space groups hold within 0.012 Å, and coordinations are Hoppe's effective ones. A cell's framework is the bonds of the cations on Ti's sites, up to 1.3 times each one's mean length. The cell counts as its phase while it keeps most of the ideal framework's bonds, gains few others, and keeps roughly its shape, so it may be tilted, distorted, or rebuilt around a dopant.", "known_errors": ["Against measurements, where the first method is judged by marks that were set beforehand. In these checks alone, a cell with any polar distortion counts as having a 1/ε of 0, since none of the measured crystals is ferroelectric.", "1/ε of titanates and KTaO₃ at room temperature, in r²SCAN+rVV10, PBEsol and the LDA: 5 values are off by a mean 46%, 61% and 32%, or with signs −43%, −61% and −12% (mark 20%). That misses. Scored again afterwards, with each polar cell's own permittivity: 5 values are off by a mean 36%, 42% and 32%, or with signs −33%, −41% and −12%.", "1/ε of rutile, titanates and BaZrO₃ under 50 K, in r²SCAN+rVV10, PBEsol and the LDA: 6 values are off by a mean 32%, 49% and 31%, or with signs −27%, −49% and −2.7% (mark 20%). That misses.", "1/ε between undoped oxides or their axes, in r²SCAN+rVV10, PBEsol and the LDA: 20 changes are off by 23%, 24% and 26% of their mean size (mark 50%); the sign is right in 20, 20 and 20 of 20 (mark 80%). That passes. Scored again afterwards, with each polar cell's own permittivity: 20 changes are off by 24%, 26% and 26% of their mean size; the sign is right in 20, 19 and 20 of 20.", "1/ε with doping or alloying, in rutile, perovskites and MgO, where Al in rutile has only a sign, in r²SCAN+rVV10, PBEsol and the LDA: 7 changes are off by 132%, 122% and 136% of their mean size (mark 50%); the sign is right in 8, 5 and 7 of 10 (mark 80%). That misses. Scored again afterwards, with each polar cell's own permittivity: 7 changes are off by 62%, 72% and 63% of their mean size; the sign is right in 8, 6 and 7 of 10.", "Whether a crystal, alloy or strained film is ferroelectric when cold, in r²SCAN+rVV10, PBEsol and the LDA: it's right in 17, 15 and 17 of 19 (mark 80%). That passes.", "SrTiO₃'s permittivity between ±1 MV/cm at room temperature, from a fit that is probably extrapolated, and which of two directions in rutile a field lowers more, in r²SCAN+rVV10, PBEsol and the LDA: 1 value is off by 39%, 54% and 17%, or with signs 39%, 54% and 17% (mark 30%); the sign is right in 1, 1 and 1 of 1 (mark 100%). That misses.", "Undoped oxides' soft modes at room temperature, in r²SCAN+rVV10, PBEsol and the LDA: 11 values are off by a mean 17%, 27% and 15%, or with signs −14%, −27% and −9% (mark 15%). That misses.", "Undoped oxides' lattice constants at room temperature, in r²SCAN+rVV10, PBEsol and the LDA: 12 values are off by a mean 0.2%, 0.3% and 1.2%, or with signs −0.2%, −0.3% and −1.2% (mark 0.5%). That passes.", "Undoped oxides' optical permittivity, which for the first method is PBEsol's on its structure, in r²SCAN+rVV10, PBEsol and the LDA: 7 values are off by a mean 15%, 16% and 15%, or with signs 15%, 16% and 15% (mark 10%). That misses.", "Undoped oxides' gaps, mostly optical ones, in HSE06, the dielectric-dependent hybrid, r²SCAN+rVV10, PBEsol and the LDA: 18 values are off by a mean 8%, 6%, 29%, 42% and 40%, or with signs −2.6%, 3.0%, −29%, −42% and −40% (mark 10%); 11 changes are off by 38%, 20%, 38%, 48% and 43% of their mean size (mark 50%); the sign is right in 10, 11, 10, 9 and 10 of 11 (mark 80%). That passes.", "A ferroelectric cell's permittivity is that of one frozen domain. So a dopant or strain that makes it more polar can lower it here, and yet raise it at room temperature, by bringing the Curie point nearer. No such permittivity has a check against measurements.", "A finer k-mesh moved a soft mode's force constant by up to 0.1 eV/Å² in rutile, anatase and SrTiO₃, which is about 3% of a permittivity of 100, and 30% of one of 1,000. Equivalent axes can differ by as much. Four cases were repeated whole on finer meshes, which moved their gaps by under 1%.", "In the first 63 repeats in Quantum ESPRESSO, with other potentials, PBEsol's 1/ε differed by a median 3%. Soft crystals differed more: KTaO₃'s permittivity was about 330 here and 2,500 there, and BaO's 109 and 75.", "A doped cell is one arrangement, and not an average over them. So the arrangement, and the cell's shape, can decide the sign of a change, and of a trend with the share.", "The learned potential slightly favours polar forms. Of the first 135 cells that were searched again from another seed, two ended lower, by 1 and 4 meV per formula unit. "], "doubts": ["Some of these results are doubtful; see the notes after them."], "static_permittivity_along_a_b_c": {"r²SCAN+rVV10": [155, 17.4, 155], "PBEsol": [163, 19.1, 163], "LDA": [156, 22.7, 156]}, "mean_static_permittivity": {"r²SCAN+rVV10": 109, "PBEsol": 115, "LDA": 112}, "optical_permittivity_along_a_b_c": {"PBEsol on the r²SCAN+rVV10 structure": [6.11, 5.34, 6.11], "PBEsol": [6.14, 5.39, 6.14], "LDA": [6.32, 5.7, 6.32]}, "along c (the most polarisable axis in PBEsol)": {"static_permittivity's_numerical_range": {"r²SCAN+rVV10": [144, 170], "PBEsol": [151, 179], "LDA": [146, 168]}, "permittivity_between_fields_of_±1_MV_per_cm": {"r²SCAN+rVV10": 104, "PBEsol": 110, "LDA": 116}, "polarisation_gained_in_each_field_uC_per_cm2": {"r²SCAN+rVV10": [9.14, 9.14], "PBEsol": [9.69, 9.69], "LDA": [10.14, 10.14]}, "energy_stored_in_each_field_J_per_cm3": {"r²SCAN+rVV10": [3.89, 3.89], "PBEsol": [4.14, 4.14], "LDA": [4.47, 4.47]}}, "soft_mode_along_a_b_c_per_cm": {"r²SCAN+rVV10": [83, 179, 83], "PBEsol": [81, 169, 81], "LDA": [70, 177, 70]}, "its_share_of_the_ions'_permittivity": {"r²SCAN+rVV10": [0.39, 0.3, 0.39], "PBEsol": [0.31, 0.32, 0.31], "LDA": [0.12, 0.26, 0.12]}, "the_cell's_lowest_and_highest_optical_vibration_per_cm": {"PBEsol": [71, 795]}, "gap_eV": {"r²SCAN+rVV10": 2.28, "PBEsol": 1.91, "LDA": 1.89, "HSE06": 3.45, "dielectric-dependent hybrid": 3.46}, "dielectric-dependent_hybrid's_share_of_exact_exchange": 0.171, "space_group": {"r²SCAN+rVV10": "P4mm, with a polar distortion", "PBEsol": "P4mm, with a polar distortion", "LDA": "P4mm, with a polar distortion"}, "a_b_c_A": {"r²SCAN+rVV10": [3.934, 4.124, 3.934], "PBEsol": [3.924, 4.108, 3.924], "LDA": [3.901, 4.013, 3.901]}, "angles_deg": {"r²SCAN+rVV10": [90.0, 90.0, 90.0], "PBEsol": [90.0, 90.0, 90.0], "LDA": [90.0, 90.0, 90.0]}, "volume_per_formula_unit_A3": {"r²SCAN+rVV10": 63.82, "PBEsol": 63.26, "LDA": 61.07}, "mean_polar_shift_of_Ti_along_a_b_c_A": {"r²SCAN+rVV10": [0.0, -0.244, 0.0], "PBEsol": [0.0, -0.239, 0.0], "LDA": [0.0, -0.195, 0.0]}, "polarisation_of_the_ions'_shifts_by_formal_charges_uC_per_cm2": {"r²SCAN+rVV10": 41.8, "PBEsol": 41.6, "LDA": 36.2}, "mean_angle_at_the_anions_that_join_octahedra_deg": {"r²SCAN+rVV10": 170.4, "PBEsol": 170.4, "LDA": 171.7}, "what_explains_them_in_r²SCAN+rVV10": {"by_element": {"Ba": {"mean_bond_A": 2.82, "shortest_bond_A": 2.743, "coordination": 11.6, "largest_shift_A": 0.22, "mean_PBEsol_born_charge_along_a_b_c_e": [2.77, 2.84, 2.77]}, "Li": {"mean_bond_A": 2.036, "shortest_bond_A": 2.036, "coordination": 4.0, "largest_shift_A": 1.43, "mean_PBEsol_born_charge_along_a_b_c_e": [1.07, 1.1, 1.07]}, "Bi": {"mean_bond_A": 2.314, "shortest_bond_A": 2.275, "coordination": 4.7, "largest_shift_A": 0.75, "mean_PBEsol_born_charge_along_a_b_c_e": [4.85, 3.56, 4.85]}, "Ti": {"mean_bond_A": 1.932, "shortest_bond_A": 1.769, "coordination": 5.0, "largest_shift_A": 0.26, "mean_PBEsol_born_charge_along_a_b_c_e": [6.5, 5.1, 6.5]}, "O": {"largest_shift_A": 0.09, "mean_PBEsol_born_charge_along_a_b_c_e": [-3.11, -2.6, -3.11]}}, "framework's_bonds": {"ideal": 48, "lost": 0, "new": 0}, "valence_edge": {"over_the_mean_potential_at_the_oxygen_cores_eV": 122.37, "elements'_shares": {"O": 0.99}}, "conduction_edge": {"over_the_mean_potential_at_the_oxygen_cores_eV": 124.65, "elements'_shares": {"Ti": 0.97}}}, "changes": {"from": "perovskite BaTiO₃, stress-free", "1000 over the mean static permittivity": {"r²SCAN+rVV10": -11.4, "PBEsol": -9.2, "LDA": -2.2, "methods_agree_on_the_sign": "yes"}, "the permittivity between fields of ±1 MV/cm along the most polarisable axis": {"r²SCAN+rVV10": 50.6, "PBEsol": 43.6, "LDA": -143.0, "methods_agree_on_the_sign": "no"}, "the gap, in eV": {"r²SCAN+rVV10": -0.47, "PBEsol": -0.41, "LDA": -0.24, "HSE06": -0.42, "dielectric-dependent hybrid": -0.42, "methods_agree_on_the_sign": "yes"}}, "r²SCAN+rVV10_structure": {"cell_A": [[7.868, 0.0, 0.0], [0.0, 8.248, 0.0], [0.0, 0.0, 7.868]], "fractional_positions": {"Ba": "0.0000 0.9930 0.0000; 0.0000 0.5019 0.0000; 0.5000 0.9884 0.0000; 0.5000 0.9930 0.5000; 0.5000 0.5032 0.0000; 0.5000 0.5019 0.5000", "Li": "0.0000 0.8423 0.5000", "Bi": "0.0000 0.4247 0.5000", "Ti": "0.2523 0.2336 0.2477; 0.2523 0.2336 0.7523; 0.2455 0.7377 0.2545; 0.2455 0.7377 0.7455; 0.7477 0.2336 0.2477; 0.7477 0.2336 0.7523; 0.7545 0.7377 0.2545; 0.7545 0.7377 0.7455", "O": "0.2462 0.2589 0.0000; 0.0000 0.2726 0.2588; 0.2526 0.0191 0.2474; 0.2412 0.2726 0.5000; 0.0000 0.2726 0.7412; 0.2526 0.0191 0.7526; 0.2475 0.7577 0.0000; 0.0000 0.7654 0.2542; 0.2471 0.5180 0.2529; 0.2458 0.7654 0.5000; 0.0000 0.7654 0.7458; 0.2471 0.5180 0.7471; 0.7538 0.2589 0.0000; 0.5000 0.2589 0.2538; 0.7474 0.0191 0.2474; 0.7588 0.2726 0.5000; 0.5000 0.2589 0.7462; 0.7474 0.0191 0.7526; 0.7525 0.7577 0.0000; 0.5000 0.7577 0.2525; 0.7529 0.5180 0.2529; 0.7542 0.7654 0.5000; 0.5000 0.7577 0.7475; 0.7529 0.5180 0.7471"}}, "notes_on_the_results": {"doubts": ["In r²SCAN+rVV10, PBEsol and the LDA the cell is polar, so its permittivity may be a frozen ferroelectric's, and far from that at room temperature."]}, "run_times": ["a search with the learned potential PET-MAD (40 atoms): 347 s on 16 vCPUs (Intel Xeon).", "PBEsol relaxation in VASP, 4 runs (40 atoms): 437 to 918 s each on 32 vCPUs (AMD EPYC, Intel Xeon).", "PBEsol forces on displaced atoms in VASP, 3 runs (40 atoms): 1,881 to 2,518 s each on 32 vCPUs (AMD EPYC).", "r²SCAN+rVV10 relaxation in VASP (40 atoms): 1,882 s on 32 vCPUs (AMD EPYC).", "PBEsol permittivity and Born charges by perturbation theory in VASP, 2 runs (40 atoms): 2,866 to 3,433 s each on 32 vCPUs (Intel Xeon).", "r²SCAN+rVV10 forces on displaced atoms in VASP, 3 runs (40 atoms): 1,427 to 2,065 s each on 32 vCPUs (AMD EPYC, Intel Xeon).", "r²SCAN+rVV10 relaxation under constant forces in VASP, 2 runs (40 atoms): 1,213 to 1,822 s each on 32 vCPUs (AMD EPYC, Intel Xeon).", "r²SCAN+rVV10 levels on a fine mesh in VASP (40 atoms): 860 s on 32 vCPUs (AMD EPYC).", "PBEsol relaxation under constant forces in VASP (40 atoms): 663 s on 32 vCPUs (AMD EPYC).", "PBEsol levels on a fine mesh in VASP, 2 runs (40 atoms): 714 to 886 s each on 32 vCPUs (AMD EPYC).", "LDA relaxation in VASP (40 atoms): 869 s on 32 vCPUs (AMD EPYC).", "LDA forces on displaced atoms in VASP, 2 runs (40 atoms): 406 to 1,259 s each on 32 vCPUs (AMD EPYC).", "LDA permittivity and Born charges by perturbation theory in VASP (40 atoms): 2,305 s on 32 vCPUs (AMD EPYC).", "LDA relaxation under constant forces in VASP (40 atoms): 575 s on 32 vCPUs (AMD EPYC).", "LDA levels on a fine mesh in VASP (40 atoms): 1,141 s on 32 vCPUs (AMD EPYC).", "HSE06 single point in VASP (40 atoms): 1,230 s on 32 vCPUs (AMD EPYC).", "dielectric-dependent hybrid single point in VASP (40 atoms): 959 s on 32 vCPUs (AMD EPYC)."]}